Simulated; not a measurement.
{"formula": "InTaO4", "space_group": "Cmmm", "property": "orbital make-up of the electronic states", "method": {"name": "r²SCAN, with Löwdin's projections of the states", "program": "our DFT code", "known_error": "In our tests on 61 crystals, our DFT code and VASP agreed within 0.05 eV on a centre and 1 point on a share nine times in ten, but another choice of orbitals often changes a share by 10 to 60% of itself, and typically moves a centre by 0.1 eV, or by 0.3 for an early metal's d and 0.7 for a metal's p."}, "notes": ["Our DFT code projects the states on free atoms' orbitals, made orthogonal by Löwdin's method, and our own script averages over energy, so counts and shares are approximate.", "A shell's centre is the mean energy of the middle 80% of its filled states, over all its element's atoms, and its marks are the means around their 10% and 90% points. Its count includes its share of the bonds, so a formally empty shell has one too.", "What a shell has below the lowest energy that is counted, as in the 2s bands of N, O and F, is left out, so its count can be short.", "Energies are from the valence-band top, and states are counted down to −12 eV, or −17 for In 5s. A shell may have gaps between its marks, so its centre is a mean and needn't be a level. Weight in a distant band can pull a mark far out, and the centre too.", "The shares of the highest filled and the lowest empty state are means over any states that are degenerate with them. Those within 0.3 eV can differ, since a flatter band nearby can outweigh that state.", "The rest of the states lies in shells that aren't named, such as most elements' outer s, or in no orbital, as between the atoms. Most metals' empty p shells aren't projected on, so their neighbours' counts and shares take in part of that weight.", "These states are calculated without spin–orbit coupling, which would split In 5p and Ta 5d.", "The remaining notes are on the crystal's structure and ground state.", "In a wide-gap oxide of Ti, V, Nb, Ta, Mo or W, the gap in r²SCAN is typically 0 to 15% below the measured edge of absorption, by our tests."], "caution": "The crystal's structure or ground state is in some doubt; see the notes after the results.", "structure": {"cell": {"a": 6.754, "b": 6.981, "c": 3.144}, "sites": [["In", "2a", 0, 0, 0], ["Ta", "2c", 0.5, 0, 0.5], ["O", "4h", 0.2104, 0, 0.5], ["O", "4i", 0, 0.3185, 0]], "relaxed_in": "r²SCAN", "starting_structure": "a calculated one from the Alexandria database"}, "values": {"filled_shells": {"In 5s": {"electrons_per_atom": 0.5, "centre_eV": -5.05, "lower_mark_eV": -6.0, "upper_mark_eV": -2.5}, "In 5p": {"electrons_per_atom": 0.7, "centre_eV": -3.52, "lower_mark_eV": -5.3, "upper_mark_eV": -1.5}, "Ta 5d": {"electrons_per_atom": 2.3, "centre_eV": -3.85, "lower_mark_eV": -5.5, "upper_mark_eV": -2.0}, "O 2p": {"electrons_per_atom": 4.9, "centre_eV": -2.44, "lower_mark_eV": -5.0, "upper_mark_eV": -0.7}}, "shares_within_0.3_eV_of_the_valence_band_top_percent": {"O 2p": 98, "the rest": 1}, "shares_within_0.3_eV_of_the_conduction_band_bottom_percent": {"Ta 5d": 71, "O 2p": 12, "In 5s": 10, "In 5p": 1, "the rest": 7}, "shares_of_the_highest_filled_state_percent": {"O 2p": 99}, "shares_of_the_lowest_empty_state_percent": {"Ta 5d": 69, "In 5s": 16, "O 2p": 8, "the rest": 7}}, "ground_state": {"method": "r²SCAN", "program": "our DFT code", "energy_above_hull_meV_per_atom": 52, "magnetic_order": "none"}, "notes_on_the_results": {"notes": ["The remaining notes are on the crystal's structure and ground state.", "The crystal lies 52 meV per atom above another structure of this formula, a measured one (COD 4329321) in space group P2/c."]}, "run_times": {"this_property": ["Our DFT code, r²SCAN single point with density of states (6 atoms, 200 k-points, 2,592-point k-mesh for the density of states): 22 s on 4 vCPUs (AMD EPYC)."]}}